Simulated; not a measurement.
{"formula": "Tl2CuNpCl8", "space_group": "P2/m", "property": "effective masses", "method": {"name": "r²SCAN+rVV10 without spin–orbit coupling or phonons, as the bare bands' conductivity masses, averaged over each edge's carriers at 300 K", "program": "The DFT code and BoltzTraP2 26.3.1"}, "notes": ["A carrier's mass is the harmonic mean over directions.", "The distance to the next band is the least at one k-point, among the states within 0.1 eV of the edge.", "The moments are held in their order, which a real crystal may have lost at 300 K. Another order, even of nearly the same energy, can halve or double a heavy mass.", "Values are capped at 50 mₑ. A heavier mass is only rough, and the interpolation's noise can make it far too light.", "In reality an actinide's 5f bands are much changed by spin–orbit coupling and by correlation, which are left out, so the figures for any edge that is made of them are only a rough guide.", "The remaining notes are on the crystal's structure and ground state.", "r²SCAN binds monovalent Cu in halides too weakly against divalent Cu and the metal, by 0.3 to 0.5 eV for each Cu atom in our tests against measurement. So it makes the real CuCl, CuBr and CuI unstable, and halides with less Cu too stable.", "A partly filled 5f shell has several states in r²SCAN, and a calculation can end in one that is up to 0.1 eV per atom above the lowest, with another gap and another ranking of the magnetic orders.", "The ground state's moments on neptunium are the spins alone, without the orbital moments that spin–orbit coupling brings. The real moments on neptunium, and their order, may be quite different, or they may vanish.", "r²SCAN puts the filled 5f levels of neptunium too high and the empty ones too low, so the real gap may be much wider than r²SCAN's, as it was by 1.5 to 2 eV in our tests of three dioxides.", "r²SCAN+rVV10 can choose the wrong magnetic order, or give one to a crystal that really has none."], "caution": "Some of these results are doubtful; see the notes after them.", "values": {"electron_mass_mₑ": 1.9, "electron_masses_by_direction_mₑ": {"along b": 1.0, "along [101]": 1.9, "at 5° from [10−1]": "over 50"}, "electron_density_of_states_mass_mₑ": 2.6, "effective_density_of_conduction_states_at_300_K_per_cm3": 1.1e+20, "distance_to_the_next_conduction_band_of_its_spin_eV": 0.89, "hole_mass_mₑ": 3.1, "hole_masses_by_direction_mₑ": {"at 8° from the normal to the bc plane": 1.7, "at 8° from c": 5.0, "along b": 5.5}, "hole_density_of_states_mass_mₑ": 5.2, "effective_density_of_valence_states_at_300_K_per_cm3": 3e+20, "distance_to_the_next_valence_band_of_its_spin_eV": 0.0}, "structure": {"cell": {"a": 6.96, "b": 7.83, "c": 6.368, "beta": 91.8}, "sites": [["Tl", "2i", 0, 0.2231, 0], ["Cu", "1g", 0.5, 0, 0.5], ["Np", "1h", 0.5, 0.5, 0.5], ["Cl", "2m", 0.2184, 0, 0.3373], ["Cl", "2n", 0.1707, 0.5, 0.2955], ["Cl", "4o", 0.3821, 0.2541, 0.7439]], "relaxed_in": "r²SCAN+rVV10", "starting_structure": "a calculated one from the Alexandria database"}, "ground_state": {"method": "r²SCAN+rVV10", "program": "dft", "energy_above_hull_meV_per_atom": 92, "magnetic_order": "antiferromagnetic"}, "notes_on_the_results": {"notes": ["Electrons: 1.01 mₑ along b, 1.85 along [101] and 79 at 5° from [10−1], with a harmonic mean of 1.95. Their density-of-states mass, with all bands and valleys, is 2.62 mₑ. At the edge's own wavevector, the next band of its spin lies 1.00 eV higher. Among the states within 0.1 eV of the edge, that vertical distance falls to about 0.89 eV.", "The gap of these bands, 0.57 eV, is well under HSE06's, 1.79, so their edges may be other states than the real ones, or have other shapes.", "The magnetic cell is twice as large as the crystal's primitive cell. That folds the bands, so the next band can be the same one, brought from another wavevector.", "The remaining notes are on the crystal's structure and ground state.", "The crystal's relaxation moved far from the starting structure."], "on_the_method": {"known_error": "We have no test on magnets or on bands as narrow as its holes', whose masses depend strongly on the functional, and whose real carriers often hop as small polarons."}}, "run_times": {"this_property": ["r²SCAN+rVV10 single point with band energies, 5 runs (24 atoms, 54 k-points, spin-polarised): from 2.3 min (bands at 28 k-points) to 8.7 min (bands at 320 k-points) on 16 vCPUs (Intel Xeon), summing to 29 min.", "BoltzTraP2, band interpolation and Boltzmann transport (24 atoms, 16 bands, 445 irreducible k-points): 4 s on 4 vCPUs (AMD EPYC).", "Together these used 7.8 vCPU-hours."]}}